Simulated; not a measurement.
{"formula": "CoRuRh2", "space_group": "P4/mmm", "property": "Mössbauer parameters", "of": {"nucleus": "99Ru"}, "method": {"name": "r²SCAN", "program": "dft", "known_error": "In our tests its isomer shifts missed 11 measured ones by 0.06 mm/s on average, of a range of 1.9."}, "notes": ["The parameters are for atoms at rest. Velocities are for the γ ray of 89.4 keV. The coupling is eQVzz, for the excited level's tabulated quadrupole moment Q of +231 mb (Stone, IAEA, INDC(NDS)-0833, 2021).", "The hyperfine field rests on the calculated magnetic order, leaves out its orbital and dipolar parts, which can be as large, and isn't given as a value. In our tests on two oxides, with parallel spins, it was 0.9 and 2.9 times the measured one.", "The isomer shift is against Ru metal, from the density at the nucleus by a straight line that is fitted to the measured shifts of 11 sites. Four of those are complex ions, which we calculated in salts of our own choice. We haven't compared this nucleus's calculated couplings with measured ones.", "The gradients are those of the magnetic state, whose order, uneven filling of the orbitals or slight distortion can give a site a gradient or an asymmetry that the structure's symmetry forbids.", "The remaining notes are on the crystal's structure and ground state.", "r²SCAN puts the magnetic metals Cr, Fe and Co too low in energy beside many of their compounds, so one that has been made can seem unstable, most of all where that element is among its competing phases.", "r²SCAN can give a metal moments that are too large, or that the real one lacks, and can choose the wrong order."], "structure": {"cell": {"a": 2.676, "c": 7.341}, "sites": [["Co", "1a", 0, 0, 0], ["Ru", "1b", 0, 0, 0.5], ["Rh", "2h", 0.5, 0.5, 0.244]], "relaxed_in": "r²SCAN", "starting_structure": "a calculated one from the Alexandria database"}, "values": {"sites": {"Ru": {"isomer_shift_mm_per_s": -0.03, "quadrupole_coupling_mm_per_s": -0.15, "Vzz_1e21_V_per_m2": -1.92, "asymmetry": 0, "Vzz_axis": "along c", "contact_hyperfine_field_T": null}}}, "ground_state": {"method": "r²SCAN", "program": "dft", "energy_above_hull_meV_per_atom": 67, "magnetic_order": "ferromagnetic"}, "notes_on_the_results": {"notes": ["At Ru the calculation gives a contact hyperfine field of −0.5 T, counted as positive along the crystal's net spin moment.", "By Löwdin's projections, Ru's d orbitals hold 7.18 electrons, and dxy + dx²−y² − (dxz + dyz)/2 − dz² is −0.02, with z along the axis of Vzz. These counts move charge from anions to cations, so they compare only between sites with like neighbours, and to about 0.03 electron. A positive imbalance makes Vzz more positive, but uneven p orbitals, which aren't counted, often outweigh it."]}, "run_times": {"this_property": ["r²SCAN single point with electric field gradients, 2 runs (4 atoms, spin-polarised): 65 s (19,220 k-points) and 72 s (7,200 k-points) on 16 vCPUs.", "r²SCAN single point (4 atoms, 3,888 k-points, spin-polarised): 4.0 min on 4 vCPUs (Intel Xeon).", "Together these used 53 vCPU-minutes."]}}